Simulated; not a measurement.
{"formula": "Bi2PtO4", "space_group": "P4/ncc", "property": "electric field gradients and quadrupole couplings", "method": {"name": "r²SCAN", "program": "dft", "known_error": "In our tests on 74 crystals, 83 quadrupole couplings of various elements lay typically 10% from the measured ones, and within 25% four times in five, though small ones can be far off."}, "notes": ["The gradients are for atoms at rest. Vzz is the tensor's principal value of largest size. A coupling is the size of eQVzz/h, for the isotope's tabulated quadrupole moment Q (Stone, IAEA, INDC(NDS)-0833, 2021, and for Bi arXiv:2503.19488). The gradients are calculated with harder PAW data than usual, which can change the gradients at elements other than Bi by about a tenth.", "Spin–orbit coupling is left out, which can move the gradients at and beside Bi and Pt. In our tests it moved some heavy elements' by next to nothing, and Bi's in Bi₂Se₃ by over half."], "caution": "Some of these results are doubtful; see the notes after them.", "values": {"sites": {"Bi": {"Vzz_1e21_V_per_m2": -55.4, "asymmetry": 0.6, "Vzz_axis": "at right angles to c", "isotope": "209Bi", "quadrupole_coupling_size_MHz": 565, "highest_NQR_line_MHz": 91.4}, "Pt": {"Vzz_1e21_V_per_m2": null}, "O": {"Vzz_1e21_V_per_m2": -7.04, "asymmetry": 0.45, "isotope": "17O", "quadrupole_coupling_size_MHz": 4.36, "highest_NQR_line_MHz": 1.26}}}, "structure": {"origin_choice": 2, "cell": {"a": 8.732, "c": 5.926}, "sites": [["Bi", "8f", 0.0791, 0.9209, 0.25], ["Pt", "4c", 0.25, 0.25, 0.0816], ["O", "16g", 0.0456, 0.1386, 0.0867]], "relaxed_in": "r²SCAN", "starting_structure": "a calculated one from the Open Quantum Materials Database"}, "ground_state": {"method": "r²SCAN", "program": "dft", "energy_above_hull_meV_per_atom": 27, "magnetic_order": "none"}, "notes_on_the_results": {"notes": ["In 10²¹ V/m², Vzz comes out as −6.7 (asymmetry 0.00) at Pt. That isn't given as a value, since it's what is left of large parts that cancel, on which our codes have disagreed.", "By Löwdin's projections, Bi's p orbital along the axis of Vzz holds 0.72 electrons, and the two across it 0.53 each on average. These counts move charge from anions to cations, so they compare only between sites with like neighbours, and to about 0.03 electron. In our tests an imbalance of under 0.2 electron followed the gradient poorly.", "At O, a coarser mesh of k-points may change the gradient by up to a quarter, or by 0.04 × 10²¹ V/m² where it is small."]}, "run_times": {"this_property": ["r²SCAN single point with electric field gradients, 2 runs (28 atoms, 800 eV cutoff): 25 s (175 k-points) and 33 s (250 k-points) on 16 vCPUs (AMD EPYC).", "r²SCAN single point (28 atoms, 192 k-points): 21 s on 16 vCPUs (AMD EPYC).", "Together these used 21 vCPU-minutes."]}}